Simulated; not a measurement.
{"formula": "SrPt2O4", "space_group": "I4_1/a", "property": "Bader charges", "method": {"name": "r²SCAN, with Bader's analysis of the density", "program": "our DFT code", "known_error": "In our tests on over 100 crystals, our DFT code's and VASP's mean charges of an element differed by 0.01 e in the median, and by about 0.3 e at most, in perchlorates, where our DFT code's match a calculation with all the electrons."}, "notes": ["A Bader charge is not an oxidation state: in a salt it's usually smaller, and in an alloy it also counts how the atoms share the space.", "Our own script averages the atoms' charges, and gives any maximum of the density on a bond between two like atoms of a non-metal or metalloid to those atoms.", "Electrons between the atoms, as in an electride, count as an atom's unless the density has a maximum there.", "The values leave out spin–orbit coupling."], "caution": "The crystal's structure or ground state is in some doubt; see the notes after the results.", "structure": {"origin_choice": 2, "cell": {"a": 5.99, "c": 10.421}, "sites": [["Sr", "4a", 0, 0.25, 0.125], ["Pt", "8d", 0, 0, 0.5], ["O", "16f", 0.1546, 0.0298, 0.3331]], "relaxed_in": "r²SCAN", "starting_structure": "a calculated one from the Alexandria database"}, "values": {"mean_charges_e": {"Sr": 1.66, "Pt": 1.18, "O": -1.0}, "mean_basin_volumes_Å3": {"Sr": 15.8, "Pt": 15.4, "O": 11.7}}, "ground_state": {"method": "r²SCAN", "program": "our DFT code", "energy_above_hull_meV_per_atom": 36, "magnetic_order": "none"}, "notes_on_the_results": {"notes": ["The remaining notes are on the crystal's structure and ground state.", "The crystal lies 36 meV per atom above another structure of this formula, one built by analogy with a form of PbPt₂O₄, in space group P-1."]}, "run_times": {"this_property": ["Our DFT code, r²SCAN single point with Bader charges (14 atoms, 576 k-points): 11 s on 16 vCPUs (AMD EPYC)."]}}